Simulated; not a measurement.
{"formula": "Li3Ir2H9", "space_group": "P6_3/mmc", "property": "orbital make-up of the electronic states", "method": {"name": "r²SCAN, with Löwdin's projections of the states", "program": "our DFT code", "known_error": "In our tests on 61 crystals, our DFT code and VASP agreed within 0.05 eV on a centre and 1 point on a share nine times in ten, but another choice of orbitals often changes a share by 10 to 60% of itself, and typically moves a centre by 0.1 eV, or by 0.3 for an early metal's d and 0.7 for a metal's p."}, "notes": ["Our DFT code projects the states on free atoms' orbitals, made orthogonal by Löwdin's method, and our own script averages over energy, so counts and shares are approximate.", "A shell's centre is the mean energy of the middle 80% of its filled states, over all its element's atoms, and its marks are the means around their 10% and 90% points. Its count includes its share of the bonds, so a formally empty shell has one too.", "Energies are from the valence-band top, and states are counted down to −12 eV. A shell may have gaps between its marks, so its centre is a mean and needn't be a level. Weight in a distant band can pull a mark far out, and the centre too.", "The shares of the highest filled and the lowest empty state are means over any states that are degenerate with them. Those within 0.3 eV can differ, since a flatter band nearby can outweigh that state.", "The rest of the states lies in shells that aren't named, such as most elements' outer s, or in no orbital, as between the atoms. Most metals' empty p shells aren't projected on, so their neighbours' counts and shares take in part of that weight.", "These states are calculated without spin–orbit coupling, which would split Ir 5d.", "The remaining notes are on the crystal's structure and ground state.", "The gap in r²SCAN is typically 20 to 30% too narrow, by our tests."], "values": {"filled_shells": {"Ir 5d": {"electrons_per_atom": 8.1, "centre_eV": -2.02, "lower_mark_eV": -5.6, "upper_mark_eV": -0.3}, "H 1s": {"electrons_per_atom": 1.2, "centre_eV": -3.56, "lower_mark_eV": -6.6, "upper_mark_eV": -1.1}}, "shares_within_0.3_eV_of_the_valence_band_top_percent": {"Ir 5d": 93, "H 1s": 2, "the rest": 5}, "shares_within_0.3_eV_of_the_conduction_band_bottom_percent": {"Ir 5d": 52, "H 1s": 29, "the rest": 20}, "shares_of_the_highest_filled_state_percent": {"Ir 5d": 94, "H 1s": 1, "the rest": 5}, "shares_of_the_lowest_empty_state_percent": {"Ir 5d": 52, "H 1s": 23, "the rest": 24}}, "structure": {"cell": {"a": 4.638, "c": 12.928}, "sites": [["Li", "2b", 0, 0, 0.25], ["Li", "4f", "1/3", "2/3", 0.0684], ["Ir", "4f", "1/3", "2/3", 0.6533], ["H", "6h", 0.4991, 0.9982, 0.25], ["H", "12k", 0.1827, 0.3654, 0.5723]], "relaxed_in": "r²SCAN", "starting_structure": "a calculated one from the Alexandria database"}, "ground_state": {"method": "r²SCAN", "program": "our DFT code", "energy_above_hull_meV_per_atom": 31, "magnetic_order": "none"}, "run_times": {"this_property": ["Our DFT code, r²SCAN single point with density of states (28 atoms, 108 k-points, 980-point k-mesh for the density of states): 5 s on 16 vCPUs (AMD EPYC)."]}}